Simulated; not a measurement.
{"series": "Guests as interstitials at the (11-22) twin boundary of TaN (WC type)", "what_changes": "the guest", "about": "These values are gathered from the members' own records, and the series may have further members that aren't given here. A pair of members is compared in the methods that have both. The methods disagree on it if two put it in opposite orders, each by more than any stated margin, and it's otherwise too close to tell if one is within that margin. Signs are counted likewise. A percentage is null where the mean size is within the margin. Agreement between methods doesn't show that they're right.", "quantities": [{"quantity": "segregation energy, in eV: the guest's lowest form at the boundary less its lowest in the bulk, so negative where it's bound", "methods_and_checks": [{"for": ["H as an interstitial", "O as an interstitial"], "about": "r²SCAN relaxations, from a learned potential's search, with the other methods as single points on those structures, scaled to their own lattices. They're at 0 K, with one guest in a small periodic cell. A guest is kept to its named sort of site, in the bulk too, though it may prefer another. In our tests on 6 cases in conducting compounds, twice the area moved the lowest segregation energy by 0.03 eV on average (3% of the mean size, and at most 0.05 eV), and the change in the work of separation by 0.02 eV on average (2% of the mean size, and at most 0.03 eV). Harder searches on other potentials found a form over 0.05 eV lower, in the bulk or at the boundary, in 1 of 20 random cases, and on the faces in 1 of 20. The wider cells were of NiAl, RuAl and TiN, the searches were in those, ZrN and TaN, and neither had a silicide or an antisite. An added guest in a conducting compound has many forms. Too few measurements could be compared to pass or fail our segregation energies in conducting compounds. Against the only one, a loosely measured free energy in NiAl, r²SCAN bound the guest too strongly, by 438% of the measured size."}, {"for": ["Cu as an interstitial"], "about": "r²SCAN relaxations, from a learned potential's search, with the other methods as single points on those structures, scaled to their own lattices. They're at 0 K, with one guest in a small periodic cell. A guest is kept to its named sort of site, in the bulk too, though it may prefer another. In our tests on 6 cases in conducting compounds, twice the area moved the lowest segregation energy by 0.03 eV on average (3% of the mean size, and at most 0.05 eV), and the change in the work of separation by 0.02 eV on average (2% of the mean size, and at most 0.03 eV). Harder searches on other potentials found a form over 0.05 eV lower, in the bulk or at the boundary, in 1 of 20 random cases, and on the faces in 1 of 20. The wider cells were of NiAl, RuAl and TiN, the searches were in those, ZrN and TaN, and neither had a silicide or an antisite. An added guest in a conducting compound has many forms. The perfect crystal's energy, from which a segregation energy counts, is corrected to a cell of 432 sites, by r²SCAN's change there, in every method. Too few measurements could be compared to pass or fail our segregation energies in conducting compounds. Against the only one, a loosely measured free energy in NiAl, r²SCAN bound the guest too strongly, by 438% of the measured size."}], "members": [{"member": "H as an interstitial", "r²SCAN": -1.52, "PBEsol": -1.48, "RPBE": -1.44}, {"member": "O as an interstitial", "r²SCAN": -3.88, "PBEsol": -3.88, "RPBE": -3.63}, {"member": "Cu as an interstitial", "r²SCAN": -7.62, "PBEsol": -7.5, "RPBE": -7.26}], "agreement": {"margin": 0.05, "all methods": {"on_each_member's_sign": {"agree": 3, "disagree": 0}, "on_each_pair's_order": {"agree": 3, "disagree": 0}}, "PBEsol against r²SCAN": {"on_each_member's_sign": {"agree": 3, "disagree": 0}, "on_each_pair's_order": {"agree": 3, "disagree": 0}, "mean_difference": 0.0533, "mean_absolute_difference_as_percent_of_the_mean_size": 1.2, "mean_absolute_difference_in_changes_between_members_as_percent_of_their_mean_size": 2.0}, "RPBE against r²SCAN": {"on_each_member's_sign": {"agree": 3, "disagree": 0}, "on_each_pair's_order": {"agree": 3, "disagree": 0}, "mean_difference": 0.23, "mean_absolute_difference_as_percent_of_the_mean_size": 5.3, "mean_absolute_difference_in_changes_between_members_as_percent_of_their_mean_size": 4.6}}}, {"quantity": "change in the ideal work of separation, in eV for each guest, when the boundary is parted into two free faces, with the guest in its lowest form on or just under either face", "methods_and_checks": ["r²SCAN relaxations, from a learned potential's search, with the other methods as single points on those structures, scaled to their own lattices. They're at 0 K, with one guest in a small periodic cell. A guest is kept to its named sort of site, in the bulk too, though it may prefer another. In our tests on 6 cases in conducting compounds, twice the area moved the lowest segregation energy by 0.03 eV on average (3% of the mean size, and at most 0.05 eV), and the change in the work of separation by 0.02 eV on average (2% of the mean size, and at most 0.03 eV). Harder searches on other potentials found a form over 0.05 eV lower, in the bulk or at the boundary, in 1 of 20 random cases, and on the faces in 1 of 20. The wider cells were of NiAl, RuAl and TiN, the searches were in those, ZrN and TaN, and neither had a silicide or an antisite. An added guest in a conducting compound has many forms. Too few measurements could be compared to pass or fail our changes to cohesion in conducting compounds. r²SCAN had the right sign for 0 of 2 guests that mechanical tests find to strengthen NiAl's boundaries, or for 2 of 2 with the guest left where the cut finds it. No other compound was checked."], "members": [{"member": "H as an interstitial", "note": "In r²SCAN, on the faces, the cell without the guest is magnetic, which may be an artefact.", "r²SCAN": -0.64, "PBEsol": -0.58, "RPBE": -0.63}, {"member": "O as an interstitial", "note": "In r²SCAN, on the faces, the cell without the guest is magnetic, which may be an artefact.", "r²SCAN": -1.45, "PBEsol": -1.49, "RPBE": -1.66}, {"member": "Cu as an interstitial", "note": "In r²SCAN, on the faces, the final single point has forces of up to 0.32 eV/Å, so the form may lie somewhat lower. In r²SCAN, on the faces, the cell without the guest is magnetic, which may be an artefact.", "r²SCAN": 0.19, "PBEsol": 0.2, "RPBE": 0.01}], "agreement": {"margin": 0.05, "all methods": {"on_each_member's_sign": {"agree": 2, "disagree": 0, "too_close_to_tell": 1}, "on_each_pair's_order": {"agree": 3, "disagree": 0}}, "PBEsol against r²SCAN": {"on_each_member's_sign": {"agree": 3, "disagree": 0}, "on_each_pair's_order": {"agree": 3, "disagree": 0}, "mean_difference": 0.01, "mean_absolute_difference_as_percent_of_the_mean_size": 4.8, "mean_absolute_difference_in_changes_between_members_as_percent_of_their_mean_size": 6.1}, "RPBE against r²SCAN": {"on_each_member's_sign": {"agree": 2, "disagree": 0, "too_close_to_tell": 1}, "on_each_pair's_order": {"agree": 3, "disagree": 0}, "mean_difference": -0.127, "mean_absolute_difference_as_percent_of_the_mean_size": 17.5, "mean_absolute_difference_in_changes_between_members_as_percent_of_their_mean_size": 13.4}}}]}